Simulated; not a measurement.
{"series": "Ag in the voids of amorphous mononitrides", "what_changes": "the metal", "about": "These values are gathered from the members' own records, and the series may have further members that aren't given here. A pair of members is compared in the methods that have both. The methods disagree on it if two put it in opposite orders, each by more than any stated margin, and it's otherwise too close to tell if one is within that margin. Signs are counted likewise. A percentage is null where the mean size is within the margin. Agreement between methods doesn't show that they're right.", "quantities": [{"quantity": "the mean solution energy of an extra atom that was put into a void, against its element, in eV", "methods_and_checks": ["Plane-wave PAW DFT, on paths that a learned potential proposed, in cells of 100 to 120 atoms that learned potentials quenched. The other methods are single points on them, and PBEsol's and RPBE's are scaled to their own volumes. This missed its check. It rests on three loose measurements of Cu's activation energy, with a mark of 25% on average. The last probably includes the energy of solution, and our mean top over the element is 58% under it. We found no value that we could use for amorphous Ta–N, Ta–Si–N, Ti–Si–N, W–N or a carbide. In 32 scored cases in metallic glasses the same barrier was on average 53% off, and too low in all. So these single hops' barriers and rates shouldn't be taken for those of long-range diffusion. No solution energy was checked. Sites differ, so in nitrides and carbides a case's mean solution energy has a standard error of about 0.24 eV (34% of its typical size), and its mean barrier one of 0.23 eV (18%). In other hosts those are 0.16 eV (26%) and 0.18 eV (16%)."], "members": [{"member": "amorphous TiN", "note": "In 2 of 4 places it took a host atom's site. Its record has doubts on 2 of 4 places.", "r²SCAN": 2.03, "PBEsol": 1.71, "RPBE": 2.01}, {"member": "amorphous VN"}, {"member": "amorphous NbN", "note": "In 1 of 6 places it took a host atom's site. Its record has doubts on 3 of 6 places.", "PBEsol": 1.2, "RPBE": 1.67}, {"member": "amorphous MoN", "note": "Its record has doubts on 1 of 6 places.", "r²SCAN": 1.49, "PBEsol": 1.16, "RPBE": 1.73}, {"member": "amorphous TaN", "note": "In 1 of 6 places it took a host atom's site. Its record has doubts on 2 of 6 places.", "r²SCAN": 1.61, "PBEsol": 1.37, "RPBE": 1.69}, {"member": "amorphous WN", "note": "Its record has doubts on 3 of 6 places.", "r²SCAN": 1.87, "PBEsol": 1.57, "RPBE": 2.06}]}, {"quantity": "the mean barrier of the lowest single hop that was found from where it came to rest, in eV", "methods_and_checks": ["Plane-wave PAW DFT, on paths that a learned potential proposed, in cells of 100 to 120 atoms that learned potentials quenched. The other methods are single points on them, and PBEsol's and RPBE's are scaled to their own volumes. This missed its check. It rests on three loose measurements of Cu's activation energy, with a mark of 25% on average. The last probably includes the energy of solution, and our mean top over the element is 58% under it. We found no value that we could use for amorphous Ta–N, Ta–Si–N, Ti–Si–N, W–N or a carbide. In 32 scored cases in metallic glasses the same barrier was on average 53% off, and too low in all. So these single hops' barriers and rates shouldn't be taken for those of long-range diffusion. No solution energy was checked. Sites differ, so in nitrides and carbides a case's mean solution energy has a standard error of about 0.24 eV (34% of its typical size), and its mean barrier one of 0.23 eV (18%). In other hosts those are 0.16 eV (26%) and 0.18 eV (16%)."], "members": [{"member": "amorphous TiN", "note": "In 2 of 4 places it took a host atom's site. Its record has doubts on 2 of 4 places.", "r²SCAN": 1.83, "PBEsol": 1.86, "RPBE": 1.64}, {"member": "amorphous VN"}, {"member": "amorphous NbN", "note": "In 1 of 6 places it took a host atom's site. Its record has doubts on 3 of 6 places.", "r²SCAN": 2.09, "PBEsol": 2.12, "RPBE": 1.98}, {"member": "amorphous MoN", "note": "Its record has doubts on 1 of 6 places.", "r²SCAN": 1.65, "PBEsol": 1.7, "RPBE": 1.41}, {"member": "amorphous TaN", "note": "In 1 of 6 places it took a host atom's site. Its record has doubts on 2 of 6 places.", "r²SCAN": 3.24, "PBEsol": 3.14, "RPBE": 2.93}, {"member": "amorphous WN", "note": "Its record has doubts on 3 of 6 places.", "r²SCAN": 1.32, "PBEsol": 1.27, "RPBE": 1.16}]}, {"quantity": "the mean energy at that hop's top, against the guest's element, in eV", "methods_and_checks": ["Plane-wave PAW DFT, on paths that a learned potential proposed, in cells of 100 to 120 atoms that learned potentials quenched. The other methods are single points on them, and PBEsol's and RPBE's are scaled to their own volumes. This missed its check. It rests on three loose measurements of Cu's activation energy, with a mark of 25% on average. The last probably includes the energy of solution, and our mean top over the element is 58% under it. We found no value that we could use for amorphous Ta–N, Ta–Si–N, Ti–Si–N, W–N or a carbide. In 32 scored cases in metallic glasses the same barrier was on average 53% off, and too low in all. So these single hops' barriers and rates shouldn't be taken for those of long-range diffusion. No solution energy was checked. Sites differ, so in nitrides and carbides a case's mean solution energy has a standard error of about 0.24 eV (34% of its typical size), and its mean barrier one of 0.23 eV (18%). In other hosts those are 0.16 eV (26%) and 0.18 eV (16%)."], "members": [{"member": "amorphous TiN", "note": "In 2 of 4 places it took a host atom's site. Its record has doubts on 2 of 4 places.", "r²SCAN": 3.86, "PBEsol": 3.57, "RPBE": 3.66}, {"member": "amorphous VN"}, {"member": "amorphous NbN", "note": "In 1 of 6 places it took a host atom's site. Its record has doubts on 3 of 6 places.", "r²SCAN": 3.64, "PBEsol": 3.32, "RPBE": 3.65}, {"member": "amorphous MoN", "note": "Its record has doubts on 1 of 6 places.", "r²SCAN": 3.14, "PBEsol": 2.86, "RPBE": 3.14}, {"member": "amorphous TaN", "note": "In 1 of 6 places it took a host atom's site. Its record has doubts on 2 of 6 places.", "r²SCAN": 4.85, "PBEsol": 4.51, "RPBE": 4.62}, {"member": "amorphous WN", "note": "Its record has doubts on 3 of 6 places.", "r²SCAN": 3.19, "PBEsol": 2.84, "RPBE": 3.21}]}]}